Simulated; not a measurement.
{"formula": "Nb6Mo5Co", "space_group": "Immm", "property": "electric field gradients and quadrupole couplings", "method": {"name": "r²SCAN", "program": "dft", "known_error": "In our tests on 74 crystals, none a known magnet or with a U, 83 quadrupole couplings lay typically 10% from the measured ones, but small ones can be far off, and in four salts with nearly degenerate d orbitals Fe's Mössbauer splittings were mostly 1.6 to 3 times too large."}, "notes": ["The gradients are for atoms at rest. Vzz is the tensor's principal value of largest size. A coupling is the size of eQVzz/h, for the isotope's tabulated quadrupole moment Q (Stone, IAEA, INDC(NDS)-0833, 2021). A site's number counts its element's sites in the structure's order.", "The gradients are those of the magnetic state, whose order, uneven filling of the orbitals or slight distortion can give a site a gradient or an asymmetry that the structure's symmetry forbids. Where it makes a site's atoms differ, the largest is given. An NQR line leaves out the hyperfine field of that order, which would split it.", "The remaining notes are on the crystal's structure and ground state.", "r²SCAN puts the magnetic metals Cr, Fe and Co too low in energy beside many of their compounds, so one that has been made can seem unstable, most of all where that element is among its competing phases.", "r²SCAN can give a metal moments that are too large, or that the real one lacks, and can choose the wrong order."], "caution": "Some of these results are doubtful; see the notes after them.", "structure": {"cell": {"a": 4.515, "b": 6.394, "c": 13.597}, "sites": [["Nb", "4g", 0, 0.2502, 0], ["Nb", "8l", 0, 0.2498, 0.3341], ["Mo", "2b", 0, 0.5, 0.5], ["Mo", "4i", 0, 0, 0.1671], ["Mo", "4j", 0.5, 0, 0.3365], ["Co", "2c", 0.5, 0.5, 0]], "relaxed_in": "r²SCAN", "starting_structure": "a calculated one from the Alexandria database"}, "values": {"sites": {"Nb1": {"Vzz_1e21_V_per_m2": 1.61, "asymmetry": 0.03, "Vzz_axis": "along a", "isotope": "93Nb", "quadrupole_coupling_size_MHz": 12.4, "highest_NQR_line_MHz": 2.07}, "Nb2": {"Vzz_1e21_V_per_m2": -0.61, "asymmetry": 0.92, "Vzz_axis": "along a", "isotope": "93Nb", "quadrupole_coupling_size_MHz": 4.69, "highest_NQR_line_MHz": 0.725}, "Mo1": {"Vzz_1e21_V_per_m2": 6.76, "asymmetry": 0.37, "isotope": "95Mo", "quadrupole_coupling_size_MHz": 3.6, "highest_NQR_line_MHz": 1.05}, "Mo2": {"Vzz_1e21_V_per_m2": null}, "Mo3": {"Vzz_1e21_V_per_m2": -2.86, "asymmetry": 0.57, "isotope": "95Mo", "quadrupole_coupling_size_MHz": 1.52, "highest_NQR_line_MHz": 0.432}, "Co": {"Vzz_1e21_V_per_m2": 1.31, "asymmetry": 0.03, "isotope": "59Co", "quadrupole_coupling_size_MHz": 13.3, "highest_NQR_line_MHz": 2.85}}}, "ground_state": {"method": "r²SCAN", "program": "dft", "energy_above_hull_meV_per_atom": 28, "magnetic_order": "antiferromagnetic"}, "notes_on_the_results": {"notes": ["In 10²¹ V/m², Vzz comes out as +0.36 (asymmetry 0.57) at Mo2. That isn't given as a value, since it changes much with the k-points.", "At Nb1, a coarser mesh of k-points changes the gradient by 10%.", "At Nb2, a coarser mesh of k-points changes the gradient by 22%.", "By Löwdin's projections, Nb1's d orbitals hold 4.27 electrons, and dxy + dx²−y² − (dxz + dyz)/2 − dz² is +0.08, with z along the axis of Vzz; Nb2's d orbitals hold 4.27 electrons, and dxy + dx²−y² − (dxz + dyz)/2 − dz² is −0.05, with z along the axis of Vzz. These counts move charge from anions to cations, so they compare only between sites with like neighbours, and to about 0.03 electron. A positive imbalance makes Vzz more positive, but uneven p orbitals, which aren't counted, often outweigh it.", "At Mo1, Mo3 and Co, a coarser mesh of k-points may change the gradient by up to a quarter, or by 0.04 × 10²¹ V/m² where it is small.", "Where the asymmetry is near 1, Vzz's sign and axis say little."]}, "run_times": {"this_property": ["r²SCAN single point with electric field gradients, 2 runs (24 atoms, spin-polarised): 2.1 min (240 k-points) and 3.4 min (480 k-points) on 16 vCPUs (Intel Xeon).", "r²SCAN single point (24 atoms, 240 k-points, spin-polarised): 2.3 min on 16 vCPUs (AMD EPYC).", "Together these used 2.1 vCPU-hours."]}}